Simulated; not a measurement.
{"formula": "La2Rh5P2", "space_group": "P4/mmm", "property": "orbital make-up of the electronic states", "method": {"name": "r²SCAN, with Löwdin's projections of the states", "program": "our DFT code", "known_error": "In our tests on 61 crystals, our DFT code and VASP agreed within 0.05 eV on a centre and 1 point on a share nine times in ten, but another choice of orbitals often changes a share by 10 to 60% of itself, and typically moves a centre by 0.1 eV, or by 0.3 for an early metal's d and 0.7 for a metal's p."}, "notes": ["Our DFT code projects the states on free atoms' orbitals, made orthogonal by Löwdin's method, and our own script averages over energy, so counts and shares are approximate.", "A shell's centre is the mean energy of the middle 80% of its filled states, over all its element's atoms, and its marks are the means around their 10% and 90% points. Its count includes its share of the bonds, so a formally empty shell has one too.", "Energies are from the Fermi level, and states are counted down to −12 eV, or −17 for La 5d and P 3p. A shell may have gaps between its marks, so its centre is a mean and needn't be a level. Weight in a distant band can pull a mark far out, and the centre too.", "Densities of states are of both spins, and are converged to about 5%, except beside narrow peaks and in dips. Those at the Fermi level are averaged over about 0.1 eV, so beside a steep edge they take in its tail.", "The rest of the states lies in shells that aren't named, such as most elements' outer s, or in no orbital, as between the atoms. Most metals' empty p shells aren't projected on, so their neighbours' counts and shares take in part of that weight.", "The d shell of La is wide enough to take in part of the neighbours' states, so its weight in the filled states and at the Fermi level can be too high.", "The f shell of La is empty in the free atom, so its count is mixed in from other states, and its weight in the filled states and at the Fermi level depends much on the projection."], "values": {"filled_shells": {"La 5d": {"electrons_per_atom": 2.1, "centre_eV": -3.03, "lower_mark_eV": -6.6, "upper_mark_eV": -1.1}, "La 4f": {"electrons_per_atom": 0.3, "centre_eV": -2.13, "lower_mark_eV": -4.4, "upper_mark_eV": -0.8}, "Rh 4d": {"electrons_per_atom": 8.3, "centre_eV": -2.69, "lower_mark_eV": -5.0, "upper_mark_eV": -1.1}, "P 3p": {"electrons_per_atom": 3.4, "centre_eV": -4.93, "lower_mark_eV": -6.5, "upper_mark_eV": -1.5}}, "states_at_the_fermi_level_per_eV_per_atom": 0.26, "mean_states_per_eV_per_atom_in_ranges_from_the_fermi_level": {"−1.5 to 0 eV": 0.7, "−0.3 to 0 eV": 0.29, "0 to 0.3 eV": 0.32, "0 to 1.5 eV": 0.46}, "shares_at_the_fermi_level_percent": {"Rh 4d": 45, "La 5d": 16, "P 3p": 12, "La 4f": 2, "the rest": 24}, "states_at_the_fermi_level_per_eV_per_atom_of_its_element": {"La 5d": 0.19, "La 4f": 0.029, "Rh 4d": 0.21, "P 3p": 0.14}}, "structure": {"cell": {"a": 4.17, "c": 9.088}, "sites": [["La", "1a", 0, 0, 0], ["La", "1b", 0, 0, 0.5], ["Rh", "1c", 0.5, 0.5, 0], ["Rh", "4i", 0, 0.5, 0.2396], ["P", "2h", 0.5, 0.5, 0.339]], "relaxed_in": "r²SCAN", "starting_structure": "a calculated one from the Alexandria database"}, "ground_state": {"method": "r²SCAN", "program": "our DFT code", "energy_above_hull_meV_per_atom": 46, "magnetic_order": "none"}, "notes_on_the_results": {"notes": ["Within 1.5 eV of the Fermi level the density of states, per eV and atom and averaged over about 0.1 eV, is highest (1.48) at −1.40 eV. Within 1.5 eV of the Fermi level it is lowest (0.25) at −0.05 eV."]}, "run_times": {"this_property": ["Our DFT code, r²SCAN single point with density of states (9 atoms, 324 k-points, 2,048-point k-mesh for the density of states): 16 s on 16 vCPUs (Intel Xeon)."]}}